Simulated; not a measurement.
{"formula": "YCo2GeSi", "space_group": "I4mm", "property": "orbital make-up of the electronic states", "method": {"name": "r²SCAN, with Löwdin's projections of the states", "program": "our DFT code", "known_error": "In our tests on 61 crystals, our DFT code and VASP agreed within 0.05 eV on a centre and 1 point on a share nine times in ten, but another choice of orbitals often changes a share by 10 to 60% of itself, and typically moves a centre by 0.1 eV, or by 0.3 for an early metal's d and 0.7 for a metal's p."}, "notes": ["Our DFT code projects the states on free atoms' orbitals, made orthogonal by Löwdin's method, and our own script averages over energy, so counts and shares are approximate.", "A shell's centre is the mean energy of the middle 80% of its filled states, over all its element's atoms, and its marks are the means around their 10% and 90% points. Its count includes its share of the bonds, so a formally empty shell has one too.", "Energies are from the Fermi level, and states are counted down to −12 eV, or −17 for Y 4d, Ge 4s, Ge 4p and Si 3p. A shell may have gaps between its marks, so its centre is a mean and needn't be a level. Weight in a distant band can pull a mark far out, and the centre too.", "Densities of states are of both spins, and are converged to about 5%, except beside narrow peaks and in dips. Those at the Fermi level are averaged over about 0.1 eV, so beside a steep edge they take in its tail.", "The rest of the states lies in shells that aren't named, such as most elements' outer s, or in no orbital, as between the atoms. Most metals' empty p shells aren't projected on, so their neighbours' counts and shares take in part of that weight.", "The d shell of Y is wide enough to take in part of the neighbours' states, so its weight in the filled states and at the Fermi level can be too high.", "The remaining notes are on the crystal's structure and ground state.", "r²SCAN puts the magnetic metals Cr, Fe and Co too low in energy beside many of their compounds, so one that has been made can seem unstable, most of all where that element is among its competing phases."], "values": {"filled_shells": {"Y 4d": {"electrons_per_atom": 2.2, "centre_eV": -3.03, "lower_mark_eV": -8.5, "upper_mark_eV": -0.5}, "Co 3d": {"electrons_per_atom": 8.0, "centre_eV": -2.06, "lower_mark_eV": -3.8, "upper_mark_eV": -0.9}, "Ge 4s": {"electrons_per_atom": 1.3, "centre_eV": -9.57, "lower_mark_eV": -11.0, "upper_mark_eV": -5.4}, "Ge 4p": {"electrons_per_atom": 3.1, "centre_eV": -3.71, "lower_mark_eV": -6.4, "upper_mark_eV": -1.6}, "Si 3p": {"electrons_per_atom": 3.0, "centre_eV": -3.82, "lower_mark_eV": -6.4, "upper_mark_eV": -1.8}}, "states_at_the_fermi_level_per_eV_per_atom": 0.44, "mean_states_per_eV_per_atom_in_ranges_from_the_fermi_level": {"−1.5 to 0 eV": 0.88, "−0.3 to 0 eV": 0.38, "0 to 0.3 eV": 0.6, "0 to 1.5 eV": 0.56}, "shares_at_the_fermi_level_percent": {"Co 3d": 57, "Y 4d": 20, "Ge 4p": 8, "Si 3p": 7, "Ge 4s": 1, "the rest": 8}, "states_at_the_fermi_level_per_eV_per_atom_of_its_element": {"Y 4d": 0.44, "Co 3d": 0.62, "Ge 4s": 0.017, "Ge 4p": 0.19, "Si 3p": 0.15}}, "structure": {"cell": {"a": 3.884, "c": 9.915}, "sites": [["Y", "2a", 0, 0, 0], ["Co", "4b", 0, 0.5, 0.243], ["Ge", "2a", 0, 0, 0.3725], ["Si", "2a", 0, 0, 0.6304]], "relaxed_in": "r²SCAN", "starting_structure": "a calculated one from the Open Quantum Materials Database"}, "ground_state": {"method": "r²SCAN", "program": "our DFT code", "energy_above_hull_meV_per_atom": 3, "magnetic_order": "none"}, "notes_on_the_results": {"notes": ["Within 1.5 eV of the Fermi level the density of states, per eV and atom and averaged over about 0.1 eV, is highest (2.15) at the lower end of that range. Within 1.5 eV of the Fermi level it is lowest (0.22) at the upper end of that range."]}, "run_times": {"this_property": ["Our DFT code, r²SCAN single point with density of states (5 atoms, 10×10×10 k-mesh, 18×18×18 k-mesh for the density of states): 59 s on 4 vCPUs (AMD EPYC)."]}}